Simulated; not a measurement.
{"formula": "VSe2", "space_group": "P-3m1", "property": "surface energy and work function", "of": {"face": "(0 1 -1 3)", "termination": "Se, with V at 0.70 Å beneath it as cut"}, "method": {"name": "r²SCAN+rVV10 on a slab", "program": "dft", "known_error": "In our r²SCAN tests on four faces of Fe and Ni, work functions were 0.25 to 1.0 eV too low, and Fe's mean surface energy matched measurement; other magnets' are untested."}, "notes": ["The slab was started in the crystal's magnetic order, and no other was tried at the face.", "The surface stress is rough: in our test on one face of a metal, it went from 0.8 to 1.9 N/m with the mesh and the thickness.", "Layers, chains or molecules can stay where the learned potential left them, with forces under the limit, so the outer atoms' moves are unsure.", "The moments are sizes, for each element's outermost atoms, however deep those lie. Each is within a sphere whose radius is about 0.4 of its atom's shortest bond, so a change in that bond at the face changes the value by that alone.", "The cut breaks 5.5 V–Se (2.49 Å) bonds per nm², for the two new faces together.", "The slab is bare and stoichiometric. A learned potential (PET-OMat) chose its cut and starting positions, from which r²SCAN+rVV10 relaxed it. A reconstruction may have been missed, and no other thickness was tried.", "The remaining notes are on the crystal's structure and ground state.", "Without a U, r²SCAN+rVV10 can turn an insulating sulfide or selenide with moments into a metal, as r²SCAN did GaV₄S₈ in our tests, though most such metals had no gap in HSE06 either.", "r²SCAN+rVV10 can give a metal moments that are too large, or that the real one lacks, and can choose the wrong order."], "caution": "The crystal's structure or ground state is in some doubt; see the notes after the results.", "structure": {"cell": {"a": 3.407, "c": 6.127}, "sites": [["V", "1a", 0, 0, 0], ["Se", "2d", "1/3", "2/3", 0.2498]], "relaxed_in": "r²SCAN+rVV10", "starting_structure": "a calculated one from the Materials Project", "slab": {"atoms": 21, "thickness_A": 11.8, "surface_cell": {"a": 3.41, "b": 10.9, "gamma": 99.0}}}, "values": {"surface_energy_J_per_m2": 0.36, "work_function_eV": 5.54, "tensile_surface_stress_averaged_over_directions_N_per_m": 0.5, "outer_atoms_move_out_from_slab_middle_A": {"Se": -0.04}, "moment_within_spheres_of_topmost_atoms_μB": {"V": 0.75}, "their_moment_within_spheres_in_the_crystal_μB": {"V": 1.23}}, "measured": ["Measured on VSe2 (P-3m1): work function 5 eV (film, 1 layer, 300 K, synchrotron photoemission)."], "ground_state": {"method": "r²SCAN+rVV10", "program": "dft", "energy_above_hull_meV_per_atom": 11, "magnetic_order": "ferromagnetic", "kind_of_order_is_decided_in_this_method": false}, "notes_on_the_results": {"notes": ["The remaining notes are on the crystal's structure and ground state.", "Another structure of this formula, one built by analogy with a form of TaSe₂, in space group R3m, lies 5 meV per atom below the crystal.", "The magnetic order is undecided, since the lowest states are too close to rank with confidence."]}, "run_times": {"this_property": ["The learned potential PET-OMat, first guess at the structure, which DFT may not use (3 atoms): 9 s on 4 vCPUs (AMD EPYC).", "The learned potential PET-OMat, screening and relaxations of candidate slabs, 3 runs (at most 96 atoms): from 35 s to 48 s (both of those: 1 face) on 16 vCPUs, summing to 2.0 min.", "r²SCAN+rVV10 relaxation in a fixed cell, 3 runs (spin-polarised, cell with vacuum): from 43 s (9 atoms, 121 k-points, 3 steps) to 13 min (21 atoms, 44 k-points, 6 steps) on 16 vCPUs, summing to 23 min.", "r²SCAN+rVV10 single point, 5 runs (spin-polarised): from 20 s (9 atoms, 256 k-points, cell with vacuum) to 12 min (21 atoms, 80 k-points, cell with vacuum) on 16 vCPUs, summing to 21 min.", "r²SCAN+rVV10 single point (3 atoms, 2,816 k-points, spin-polarised): 27 s on 4 vCPUs (AMD EPYC).", "Together these used 12 vCPU-hours.", "These runs were for 3 cuts of its faces together."]}}